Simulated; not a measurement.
{"formula": "Mg3Sc4S8", "space_group": "C2/m", "property": "plasma frequency and Fermi velocity", "method": {"name": "r²SCAN", "program": "The DFT code and BoltzTraP2 26.3.1", "known_error": "In our tests on 28 metals, its plasma frequencies missed the measured ones by 13% in the median and were mostly too high, most of all in the magnets Fe and FeSn, at 1.7 and 2.6 times the measured."}, "notes": ["BoltzTraP2 interpolated the bands from 533 irreducible k-points. The sums over the Fermi surface are at 300 K, without spin–orbit coupling. The plasma frequency is Drude's, unscreened. All electrons are taken to have one mean free path λ, which isn't calculated. Correlations that make electrons heavier are left out."], "structure": {"cell": {"a": 10.39, "b": 10.378, "c": 7.352, "beta": 134.74}, "sites": [["Mg", "2a", 0, 0, 0], ["Mg", "4e", 0.25, 0.25, 0], ["Sc", "2b", 0, 0.5, 0], ["Sc", "2d", 0, 0.5, 0.5], ["Sc", "4f", 0.25, 0.25, 0.5], ["S", "4g", 0, 0.2482, 0], ["S", "4h", 0, 0.2509, 0.5], ["S", "4i", 0.2501, 0, 0.4989], ["S", "4i", 0.2532, 0, 0.0072]], "relaxed_in": "r²SCAN", "starting_structure": "a calculated one from the Alexandria database"}, "values": {"plasma_frequency_eV": 3.27, "rms_fermi_velocity_1e5_m_per_s": 5.28, "resistivity_times_mean_free_path_1e-16_ohm_m2": 24.6, "lowest_plasma_frequency_eV": 2.99, "highest_plasma_frequency_eV": 3.5, "resistivity_times_mean_free_path_along_best_axis_1e-16_ohm_m2": 21.8, "resistivity_times_mean_free_path_along_worst_axis_1e-16_ohm_m2": 28.9}, "ground_state": {"method": "r²SCAN", "program": "dft", "energy_above_hull_meV_per_atom": 50, "magnetic_order": "none"}, "notes_on_the_results": {"notes": ["The plasma frequency is 3.50 eV along b, 3.29 at 10° from the normal to the ab plane and 2.99 at 10° from a, with a root mean square of 3.27. On their own k-mesh, these sums have 0.28 states per eV and atom at the Fermi level.", "The resistivity times λ is 21.8 × 10⁻¹⁶ Ω m² along b, 24.1 at 6° from the normal to the ab plane and 28.9 at 6° from a, with a harmonic mean of 24.6."]}, "run_times": {"this_property": ["r²SCAN single point with band energies, 5 runs (15 atoms, 180 k-points): from 19 s (bands at 205 k-points) to 32 s (bands at 533 k-points) on 16 vCPUs, summing to 2.1 min.", "BoltzTraP2, band interpolation and Boltzmann transport, 3 runs (15 atoms, 3 bands): from 3 s (205 irreducible k-points) to 4 s (533 irreducible k-points) on 4 vCPUs (AMD EPYC), summing to 11 s.", "Together these used 34 vCPU-minutes."]}}